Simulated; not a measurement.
{"formula": "Ba2SeS", "space_group": "R-3m", "property": "point defect", "of": {"defect": "Ba vacancy"}, "method": {"name": "HSE06 supercell at one k-point, with the atoms held where r²SCAN+rVV10 left them after a search in PBEsol, and corrected for its size", "program": "VASP 6.6.1, with our DFT code for the band gap and the permittivities, and pydefect 0.10.1 for the correction", "known_error": "This sort of defect wasn't checked systematically, but donors' levels deeper than 0.1 eV were 0.3 eV from measured ones on average, and anion vacancies' 0.5 eV; it binds localised holes less deeply than our study in r²SCAN, by up to 2 eV in the widest gaps."}, "notes": ["Charges from +4 to −2 were calculated, in a supercell of 48 atoms whose images lie 12.2 Å apart. There, at one mean-value k-point, away from Γ, VASP relaxed 37 defect structures with PBEsol, and then, with r²SCAN+rVV10, the best at each charge that the defect held. A relaxation stops, often at its first step in the second functional, once it is predicted to gain under 4 meV more in the first or 8 meV in the second, and that gain is counted. One that runs out of steps may have up to 50 meV left. The size correction (after Kumagai and Oba) uses a static permittivity of 12.3 to 12.4 by axis.", "The remaining notes are on the crystal's structure and ground state.", "The gap in r²SCAN+rVV10 is typically 20 to 30% too narrow, by our tests."], "caution": "Some of these results are doubtful; see the notes after them.", "structure": {"cell": {"a": 4.595, "c": 22.526}, "sites": [["Ba", "6c", 0, 0, 0.2473], ["Se", "3a", 0, 0, 0], ["S", "3b", 0, 0, 0.5]], "relaxed_in": "r²SCAN+rVV10", "starting_structure": "a calculated one from the Alexandria database"}, "values": {"host_band_gap_eV": 2.9, "stable_charges": null, "transition_levels": [{"charges": "+4/+2", "above_valence_band_eV": null, "below_conduction_band_eV": null}, {"charges": "+2/-2", "above_valence_band_eV": null, "below_conduction_band_eV": null}]}, "ground_state": {"method": "r²SCAN+rVV10", "program": "our DFT code", "energy_above_hull_meV_per_atom": 4, "magnetic_order": "none"}, "notes_on_the_results": {"notes": ["VASP then ran HSE06 on seven of the defect's structures and on the perfect cell, with the atoms held. Those are the states that were stable in r²SCAN or might become so, and the hybrid hasn't tested any other charge. The valence-band top is the perfect cell's highest level, moved by r²SCAN's step from its k-point to the true top, and the gap of 2.9 eV is HSE06's by our DFT code.", "As the Fermi level rises through the gap, the defect's charge seems to go from +4 to +2, then −2. (+4/+2) isn't settled, and came out 0.09 eV above the valence-band top and 2.81 eV below the conduction-band bottom. It takes more than one electron at once (negative U), and there the charge +3 lies 0.16 eV higher. (+2/−2) isn't settled: at a charge of −1, the study in r²SCAN, with self-interaction taken out, traps its hole, and the hybrid binds it less than that study does, and by under 0.6 eV if at all, on a structure from that study. Whatever that state's energy, the charges 0 and −2 cross 0.75 eV above the valence-band top and 2.15 eV below the conduction-band bottom. The charge of +2 may not be stable at all, since the state at a charge of −1 may lie lower.", "Counting from the valence-band top, the study from r²SCAN+rVV10's energies, in the same gap, has (+4/+2) at 0.04 eV; (+2/−1) at 0.66 eV; (−1/−2) at 0.96 eV. That study's energy at a charge of −1 isn't plain r²SCAN's, whose self-interaction tends to spread a carrier. The trapped hole's energy is taken from its orbital, as calculated in the same structure without that carrier.", "At a charge of −2, its 3 nearest S (at first 3.21 Å away) move about 0.2 Å outwards, and its 3 nearest Se (at first 3.29 Å away) move about 0.1 Å outwards. At a charge of +2, one Se atom nearby moves 2.8 Å, into the empty site, and then has 2 Se at 2.41 Å. At a charge of +4, one Se atom nearby moves 3.7 Å, into the empty site, and then has 2 S at 2.23 to 2.29 Å and 1 Se at 2.43 Å.", "With self-interaction taken out, the study in r²SCAN traps a hole 0.96 eV from the valence-band top, at a charge of −1. Methods can differ by half an eV or more on such a carrier, even on one structure.", "At a charge of 0 or above, the vacancy's holes can bond the anions around it in many ways. So further starting structures brought those anions together, or moved one towards the empty site. The most promising new structures, if any, were also relaxed in r²SCAN+rVV10, and count where it finds them clearly lower. A still lower one isn't ruled out. That near the valence-band top, and at so high a charge, (+4/+2) may not lie in the gap at all, given the error of the correction for the cell's size.", "These further numbers aren't settled. A state at a charge of −1 isn't counted, since a carrier is bound less than in r²SCAN with its self-interaction taken out. If it is counted, then by HSE06's own states, at +4, +3, +2, +1, 0, −1 and −2, the metastable (−1/−2) lies 0.52 eV above the valence-band top, and (+2/−2) lies 0.81 eV above the valence-band top.", "At a charge of +4 it has in effect become Se on Ba's site beside a vacancy of Se. No barrier to that change was calculated, so a plain vacancy may persist, with other levels. Only the nearest neighbours are listed, so longer bonds may be left out.", "HSE06 often makes so wide a gap too narrow, by a few tenths of an eV or, in the widest, by over 2 eV, so levels may lie further from one edge or both than is given, and one just inside the true gap may be missed."]}, "run_times": {"this_property": ["Our DFT code, r²SCAN single point, 2 runs (4 atoms): 4 s (64 k-points) and 5 s (256 k-points) on 4 vCPUs (AMD EPYC).", "Our DFT code, r²SCAN single point with band energies, 2 runs (4 atoms, 64 k-points): 5 s (bands at 9 k-points) and 6 s (bands at 48 k-points) on 4 vCPUs (AMD EPYC).", "Our DFT code, HSE06 single point (4 atoms, 64 k-points): 10 s on 16 vCPUs (Intel Xeon).", "Our DFT code, r²SCAN single point with band energies (4 atoms, 196 k-points, bands at 4 k-points): 10 s on 4 vCPUs (Intel Xeon).", "Our DFT code, r²SCAN DFPT Γ-point phonons, permittivity and Born charges with their ground state (4 atoms, 108 k-points, further k-points of its own for the field's response): 57 s on 4 vCPUs (Intel Xeon).", "pydefect, finite-size charge corrections, 46 runs: 2 to 4 s each on 4 vCPUs (AMD EPYC), summing to 1.7 min.", "Its runs, timed or not, include those on the perfect crystal, and the semilocal search for the defect's structures."]}}